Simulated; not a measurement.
{"formula": "CsPO2Cl2", "space_group": "Pnma", "property": "refractive index and optical absorption", "method": {"name": "r²SCAN by independent particles, moved to HSE06's gap, without excitons, local fields, phonons or spin–orbit coupling", "program": "dft", "known_error": "In our tests on 54 crystals with direct gaps over 1.2 eV, it missed the refractive index measured below the gap by 3% on average, while Abbe numbers were about a quarter too high, and absorption near the edge was often only half the measured."}, "notes": ["The onsets share the error of HSE06's gap. In our tests on 19 crystals other than halides to which it gave over 6 eV, HSE06 missed the measured gap, mostly an edge of absorption, by 0.65 eV on average, and was usually too narrow.", "The remaining notes are on the crystal's structure and ground state.", "The gap in r²SCAN is typically 20 to 30% too narrow, by our tests."], "structure": {"cell": {"a": 9.937, "b": 6.622, "c": 8.695}, "sites": [["Cs", "4c", 0.1309, 0.25, 0.1695], ["P", "4c", 0.1026, 0.25, 0.7208], ["O", "8d", 0.1056, 0.0534, 0.8013], ["Cl", "4c", 0.2559, 0.25, 0.5594], ["Cl", "4c", 0.4384, 0.25, 0.9263]], "relaxed_in": "r²SCAN", "starting_structure": "a guess, made by putting other elements into another crystal's structure, and relaxing or resizing it with learned potentials"}, "values": {"refractive_index_at_long_wavelengths": 1.64, "electronic_permittivity": 2.68, "refractive_index_at_589_nm": 1.65, "refractive_index_at_589_nm_by_polarisation": {"along a": 1.68, "along b": 1.62, "along c": 1.66}, "birefringence_at_long_wavelengths": 0.058, "birefringence_at_589_nm": 0.063, "abbe_number": 56, "onset_of_direct_absorption_at_1_per_μm_eV": 6.82, "onset_above_band_gap_eV": 0.49, "onset_of_direct_absorption_at_10_per_μm_eV": 7.3, "direct_absorption_at_589_nm_per_μm": 0, "efficiency_of_an_ideal_solar_cell_0.5_μm_thick_by_direct_absorption_percent": 0.0}, "ground_state": {"method": "r²SCAN", "program": "dft", "energy_above_hull_meV_per_atom": 0, "magnetic_order": "none"}, "notes_on_the_results": {"notes": ["Every transition is moved up by 1.08 eV, which makes the least direct gap 6.36 eV, as in HSE06. The band gap in HSE06 is 6.33 eV, and without phonons nothing is absorbed between the two.", "The transition across r²SCAN's least direct gap, at Γ, is forbidden or nearly so: its Kane energy 2|p|²/m is under 0.01 eV. The first transition at that point whose mean Kane energy is 1 eV or more lies 0.73 eV higher.", "Direct absorption that is under 1 per μm, but can still matter in a thick piece, begins at the least direct gap of 6.36 eV.", "Some polarisation reaches 1 per μm at 6.76 eV, and at 6.89 eV all of them do, a spread of 0.12 eV. By axis, it is first reached at 6.84 eV along a, 6.76 eV along b and 6.89 eV along c.", "Up to 13 eV, the mean ε₂, smoothed by 0.1 eV, has peaks of 1.8 at 7.9 eV and 4.6 at 11.5 eV."]}, "run_times": {"this_property": ["HSE06 single point with band energies (24 atoms, 12 k-points, bands at 7 k-points): 31 s on 16 vCPUs (Intel Xeon).", "r²SCAN single point with independent-particle optics (24 atoms, 36 k-points, 18-point k-mesh for the optics, 185 bands, k·p interpolation between the k-points): 85 s on 4 vCPUs (AMD EPYC).", "r²SCAN single point with independent-particle optics (24 atoms, 36 k-points, 1 k-point for the optics, 60 empty bands): 31 s on 4 vCPUs (AMD EPYC).", "Together these used 16 vCPU-minutes."]}}